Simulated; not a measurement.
{"formula": "BaSF6", "space_group": "C2", "property": "electronic permittivity and Born charges", "method": {"name": "HSE06 perturbation theory, with the ions held, on the structure from r²SCAN", "program": "dft", "known_error": "In our tests of HSE06 on 19 crystals without moments, the electronic permittivity was typically 2% from the measured one, and at worst 35% too low."}, "notes": ["The indices and the reflectance, at normal incidence, hold well below the gap and above the vibrations, and the polarisability is by Clausius and Mossotti's relation. A single permittivity is a mean over directions, and the single index and the reflectance follow from the mean electronic permittivity. The principal indices are listed lowest first, and the birefringence is their spread.", "Tensors have x along a and y in the plane of a and b, and a Born tensor is that of the atom at its site's listed position, with a row for each direction of the field. An element's sites are numbered in the structure's order.", "The structure's stability wasn't tested in HSE06.", "The remaining notes are on the crystal's structure and ground state.", "The gap of a halide in r²SCAN is typically 25 to 35% too narrow, by our tests."], "caution": "The crystal's structure or ground state is in some doubt; see the notes after the results.", "structure": {"cell": {"a": 6.283, "b": 7.353, "c": 5.308, "beta": 100.02}, "sites": [["Ba", "2a", 0, 0, 0], ["S", "2b", 0, 0.5464, 0.5], ["F", "4c", 0.0593, 0.395, 0.7152], ["F", "4c", 0.1763, 0.7127, 0.8575], ["F", "4c", 0.2327, 0.0294, 0.5523]], "relaxed_in": "r²SCAN", "starting_structure": "a calculated one from the Alexandria database"}, "values": {"electronic_permittivity": 2.34, "refractive_index": 1.53, "principal_refractive_indices": [1.486, 1.515, 1.591], "birefringence": 0.104, "reflectance_below_the_gap": 0.044, "electronic_polarisability_Å3_per_formula_unit": 8.92, "electronic_permittivity_tensor": [[2.44, 0, 0.11], [0, 2.21, 0], [0.11, 0, 2.39]], "born_charges_e": [{"site": "Ba", "mean": 2.72, "tensor": [[2.9, 0, 0.1], [0, 2.87, 0], [0.13, 0, 2.39]]}, {"site": "S", "mean": 3.94, "tensor": [[5.01, 0, 0.27], [0, 3.08, 0], [0.33, 0, 3.74]]}, {"site": "F1", "mean": -0.84, "tensor": [[-0.5, 0.16, -0.19], [0.04, -1.02, 0.44], [-0.18, 0.79, -1.0]]}, {"site": "F2", "mean": -1.38, "tensor": [[-1.21, 0.26, -0.29], [0.27, -1.47, -0.38], [-0.33, -0.44, -1.48]]}, {"site": "F3", "mean": -1.11, "tensor": [[-2.24, -0.32, 0.3], [-0.14, -0.49, 0.05], [0.27, 0.05, -0.58]]}]}, "ground_state": {"method": "r²SCAN", "program": "dft", "energy_above_hull_meV_per_atom": 119, "magnetic_order": "none"}, "notes_on_the_results": {"notes": ["The remaining notes are on the crystal's structure and ground state.", "In a separate calculation of its elastic constants at 0 K, a strain lowered the structure's energy, so it came out mechanically unstable. These values are for it undistorted.", "The crystal's relaxation moved far from the starting structure."]}, "run_times": {"this_property": ["HSE06 single point (8 atoms, 24 k-points): 7 s on 16 vCPUs (Intel Xeon).", "HSE06 DFPT permittivity and Born charges with their ground state (8 atoms, 24 k-points, further k-points of its own for the field's response): 24 s on 16 vCPUs (Intel Xeon).", "Together these used 8.3 vCPU-minutes."]}}